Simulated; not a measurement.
{"formula": "Ti3Ni4Sb4", "space_group": "I-42m", "property": "relaxed structure and formation energy", "method": {"name": "r²SCAN", "program": "dft", "known_error": "On compounds other than oxides and halides in our tests, it missed measured formation enthalpies by 0.06 eV per atom and volumes by 1.6% on average. Its competing phases and elements may have used one too. Put on one zero, their energies agreed within 0.13 meV per atom in nine of ten, but about one magnetic run in fifty ended in another state."}, "notes": ["A learned potential took the relaxation's first steps, and DFT finished it. No distortion of lower symmetry was looked for, except any that an order of spins or orbitals brings, so the crystal may be unstable against one.", "The values with spin–orbit coupling rest on a further run, with no atom moved. All the others leave it out.", "The hull is built from a list of measured and predicted phases of these elements, in the same method. Most of those were relaxed by a learned potential and then loosely by DFT, which in a few left the potential's cell as it was.", "In our tests the cohesive energies of 22 transition metals missed by 0.4 eV per atom on average, and a compound carries its elements' errors in proportion.", "A label such as Ti1 counts that element's sites, in the structure's order.", "The formation energy is relative to ω-Ti (lower in r²SCAN than its usual form), ferromagnetic fcc Ni and rhombohedral Sb.", "Our list of phases has no other structure of this formula, so none was compared."], "caution": "Some of these results are doubtful; see the notes after them.", "values": {"formation_energy_eV_per_atom": -0.629, "energy_above_hull_meV_per_atom": 0, "cohesive_energy_eV_per_atom": 4.52, "band_gap_eV": 0.72, "gap_is_direct": false, "least_direct_gap_eV": 1.0, "density_g_per_cm3": 7.16, "volume_Å3_per_atom": 18.25, "magnetic_order": "none", "formation_energy_with_spin_orbit_eV_per_atom": -0.626, "band_gap_with_spin_orbit_eV": 0.7, "least_direct_gap_with_spin_orbit_eV": 0.99, "dimensions_of_bonding": 3, "is_polar": false, "nearest_neighbours_Å": {"Ti–Ni": 2.47, "Ni–Sb": 2.51}, "neighbours": {"Ti1": "4 Ni at 2.47 Å and 6 Sb (4 at 2.94 and 2 at 3.07 Å)", "Ti2": "4 Ni at 2.51 Å and 6 Sb (2 at 2.91 and 4 at 2.94 Å)", "Ni": "3 Ti (1 at 2.47 and 2 at 2.51 Å) and 4 Sb (1 at 2.51, 1 at 2.52 and 2 at 2.57 Å)", "Sb1": "4 Ni at 2.57 Å and 4 Ti (2 at 2.91 and 2 at 2.94 Å)", "Sb2": "4 Ni (2 at 2.51 and 2 at 2.52 Å) and 5 Ti (4 at 2.94 and 1 at 3.07 Å)"}, "shortest_distances_of_other_pairs_Å": {"Ni–Ni": 3.92}, "lowest_mixture_of_other_formulas": [{"formula": "TiNiSb", "space_group": "F-43m", "share_of_atoms": 0.818, "formation_energy_eV_per_atom": -0.557, "structure_is_from": "the Materials Project"}, {"formula": "NiSb", "space_group": "P6_3/mmc", "share_of_atoms": 0.182, "formation_energy_eV_per_atom": -0.255, "structure_is_from": "the Materials Project"}], "energy_above_that_mixture_meV_per_atom": -127}, "structure": {"cell": {"a": 5.878, "c": 11.621}, "sites": [["Ti", "2a", 0, 0, 0], ["Ti", "4d", 0, 0.5, 0.25], ["Ni", "8i", 0.236, 0.236, 0.1295], ["Sb", "4c", 0, 0.5, 0], ["Sb", "4e", 0, 0, 0.2641]], "relaxed_in": "r²SCAN", "before_relaxation": {"source": "a calculated one from the Open Quantum Materials Database", "space_group": "I-42m", "cell": {"a": 5.903, "c": 11.692}, "sites": [["Ti", "2a", 0, 0, 0], ["Ti", "4d", 0, 0.5, 0.25], ["Ni", "8i", 0.2361, 0.2361, 0.129], ["Sb", "4c", 0, 0.5, 0], ["Sb", "4e", 0, 0, 0.2641]]}}, "notes_on_the_results": {"notes": ["The relaxed crystal is itself among the listed phases, one from OQMD.", "No moments survive from a start with parallel spins.", "The band gap is indirect, from the zone-boundary point k = (0.5, 0.5, 0) to the zone-boundary point k = (0, 0, 1). The least direct gap lies at Γ. Here k is in the reciprocal axes of the conventional cell.", "Without spin–orbit coupling, a narrow gap in r²SCAN of a compound of Sb, Te, Hg or Tl can be too wide as well as too narrow."]}, "run_times": {"relaxation_and_ground_state": ["The learned potential PET-OMat, first guess at the structure, which DFT may not use (11 atoms): 10 s on 4 vCPUs (AMD EPYC).", "r²SCAN single point, 4 runs (11 atoms): from 14 s (75 k-points) to 24 s (256 k-points) on 4 vCPUs (AMD EPYC), summing to 80 s.", "r²SCAN relaxation (11 atoms, 5×5×5 k-mesh, 4 steps): 21 s on 4 vCPUs (AMD EPYC).", "r²SCAN single point with band energies, 2 runs (11 atoms, 147 k-points): 19 s (bands at 10 k-points) and 37 s (bands at 71 k-points) on 4 vCPUs (AMD EPYC).", "r²SCAN+SOC single point with band energies (11 atoms, 75 k-points, bands at 9 k-points): 16 s on 16 vCPUs (AMD EPYC).", "Together these used 15 vCPU-minutes."]}}